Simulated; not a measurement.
{"formula": "Ag5(BF4)F4", "space_group": "I-4", "property": "elastic stiffness", "method": {"name": "r²SCAN, from the stresses under small strains with the atoms relaxed, at 0 K", "program": "dft", "known_error": "In our tests of r²SCAN on semiconductors and insulators without moments, the bulk modulus was typically 6% from the measured one (167 crystals), and the shear modulus 4%, mostly too high (57)."}, "notes": ["The remaining notes are on the crystal's structure and ground state.", "r²SCAN puts Cu's and Ag's filled d levels too high, so such a compound's gap is typically 1 to 2 eV too narrow, and can close."], "caution": "Some of these results are doubtful; see the notes after them.", "values": {"bulk_modulus_GPa": null, "shear_modulus_GPa": null, "young_modulus_GPa": null, "poisson_ratio": null, "elastically_stable": null, "elastic_constants_GPa": null, "density_g_per_cm3": 5.68}, "structure": {"cell": {"a": 6.913, "c": 8.587}, "sites": [["Ag", "2a", 0, 0, 0], ["Ag", "8g", 0.1287, 0.2877, 0.608], ["B", "2c", 0, 0.5, 0.25], ["F", "8g", 0.0031, 0.6673, 0.3414], ["F", "8g", 0.1268, 0.2832, 0.8854]], "relaxed_in": "r²SCAN", "starting_structure": "a calculated one from the Alexandria database"}, "ground_state": {"method": "r²SCAN", "program": "dft", "energy_above_hull_meV_per_atom": 88, "magnetic_order": "none"}, "notes_on_the_results": {"notes": ["A strain of about 1% moves atoms by up to 0.16 Å, too far for the stresses to be taken as linear in it, so there are no reliable elastic constants. The crystal is very soft along that motion, or unstable. Atoms of the site Ag1, counting that element's sites in the structure's order, move furthest, one of them roughly along c, under the strain ε₃ = −1%, ε₄ = +1.5%, ε₆ = −1.5% (x along a and y in the plane of a and b).", "A linear fit to the stresses all the same gives, in GPa, C₁₁ = 44.2, C₁₂ = 40.3, C₁₃ = 40.0, C₃₃ = 74.2, C₄₄ = −3.6, C₆₆ = 3.9, C₁₆ = −0.9 (atoms relaxed under strains of about 1%, x along a and y in the plane of a and b). By those the crystal would be mechanically unstable, but such a fit can't show that it is. These numbers may be far off, and don't count as results."]}, "run_times": {"this_property": ["r²SCAN relaxation in a fixed cell for the elastic constants, 4 runs (14 atoms, 108 k-points): from 25 s (7 steps) to 43 s (6 steps) on 16 vCPUs (AMD EPYC), summing to 2.2 min."]}}